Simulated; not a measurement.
{"formula": "Ba3In2O6", "space_group": "I4/mmm", "property": "point defect", "of": {"defect": "Mg on In's site"}, "method": {"name": "HSE06 supercell at one k-point, with the atoms held where r²SCAN left them after a search in PBEsol, and corrected for its size", "program": "VASP 6.6.1, with our DFT code for the band gap and the permittivities, and pydefect 0.10.1 for the correction", "known_error": "Only two deep acceptors' levels were checked, which were 0.06 and 0.13 eV deeper than measured; it binds localised holes less deeply than our study in r²SCAN, by up to 2 eV in the widest gaps."}, "notes": ["Charges from +1 to −1 were calculated, in a supercell of 99 atoms whose images lie 12.6 Å apart. There, at one mean-value k-point, away from Γ, VASP relaxed eight defect structures with PBEsol, and then, with r²SCAN, the best at each charge that the defect held. A relaxation stops, often at its first step in the second functional, once it is predicted to gain under 4 meV more in the first or 8 meV in the second, and that gain is counted. One that runs out of steps may have up to 50 meV left. The size correction (after Kumagai and Oba) uses a static permittivity of 17 to 25 by axis.", "This Mg has no valence electron left to give once the defect's charge is −1, so at +1 the further holes are on the host's atoms, some of which may have formed a new bond. Only the nearest neighbours are listed, so longer bonds may be left out.", "The remaining notes are on the crystal's structure and ground state.", "The gap of an oxide of Zn, Cd, In or tetravalent Sn in r²SCAN is often half the real one."], "caution": "Some of these results are doubtful; see the notes after them.", "structure": {"cell": {"a": 4.203, "c": 21.653}, "sites": [["Ba", "2a", 0, 0, 0], ["Ba", "4e", 0, 0, 0.1831], ["In", "4e", 0, 0, 0.3977], ["O", "4e", 0, 0, 0.3016], ["O", "8g", 0, 0.5, 0.084]], "relaxed_in": "r²SCAN", "starting_structure": "a measured one from the Crystallography Open Database"}, "values": {"host_band_gap_eV": 2.1, "stable_charges": null, "transition_levels": [{"charges": "+1/-1", "above_valence_band_eV": null, "below_conduction_band_eV": null}]}, "ground_state": {"method": "r²SCAN", "program": "our DFT code", "energy_above_hull_meV_per_atom": 0, "magnetic_order": "none"}, "notes_on_the_results": {"notes": ["VASP then ran HSE06 on three of the defect's structures and on the perfect cell, with the atoms held. Those are the states that were stable in r²SCAN or might become so, and the hybrid hasn't tested any other charge. The valence-band top is the perfect cell's highest level, moved by r²SCAN's step from its k-point to the true top, and the gap of 2.1 eV is HSE06's by our DFT code.", "As the Fermi level rises through the gap, the defect's charge seems to go from +1 to −1. (+1/−1) isn't settled: at a charge of 0, the study in r²SCAN, with self-interaction taken out, traps its hole, and the hybrid binds it less than that study does, and by under 0.6 eV if at all, on a structure from that study. Whatever that state's energy, the charges +1 and −1 cross 0.46 eV above the valence-band top and 1.64 eV below the conduction-band bottom, so the acceptor level is at least that deep. The charge of +1 may not be stable at all, since the state at a charge of 0 may lie lower.", "Counting from the valence-band top, the study from r²SCAN's energies, in the same gap, has (0/−1) at 0.68 eV. That study's energy at a charge of 0 isn't plain r²SCAN's, whose self-interaction tends to spread a carrier. The trapped hole's energy is taken from its orbital, as calculated in the same structure without that carrier.", "At a charge of −1, it has 5 O at 1.99 to 2.10 Å, where In had 5 O at 2.08 to 2.14 Å. At a charge of +1, it has 5 O at 1.94 to 2.08 Å, where In had 5 O at 2.08 to 2.14 Å, and one O atom has moved 1.1 Å off its site.", "With self-interaction taken out, the study in r²SCAN traps a hole 0.68 eV from the valence-band top, at a charge of 0. Methods can differ by half an eV or more on such a carrier, even on one structure.", "These further numbers aren't settled. A state at a charge of 0 isn't counted, since a carrier is bound less than in r²SCAN with its self-interaction taken out. If it is counted, then by HSE06's own states, at +1, 0 and −1, the metastable (0/−1) lies 0.35 eV above the valence-band top.", "No starting structure put a second hole into the first one's distortion, so a state with two may lie lower than any here, which would deepen its level or add one."]}, "run_times": {"this_property": ["Our DFT code, r²SCAN single point (11 atoms, 64 k-points): 6 s on 4 vCPUs (AMD EPYC).", "Our DFT code, HSE06 single point with band energies (11 atoms, 147 k-points, bands at 2 k-points): 84 s on 16 vCPUs (AMD EPYC).", "Our DFT code, r²SCAN single point with band energies (11 atoms, 147 k-points, bands at 4 k-points): 22 s on 4 vCPUs (Intel Xeon).", "Our DFT code, r²SCAN DFPT Γ-point phonons, permittivity and Born charges with their ground state (11 atoms, 100 k-points, further k-points of its own for the field's response): 35 s on 16 vCPUs (AMD EPYC).", "pydefect, finite-size charge corrections, 17 runs: 2 to 4 s each on 4 vCPUs, summing to 45 s.", "Its runs, timed or not, include those on the perfect crystal, and the semilocal search for the defect's structures."]}}